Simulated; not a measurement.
{"formula": "Sc2Te3", "space_group": "Fddd", "property": "a calculation that gave no result", "of": {"calculation": "band gap's change with temperature"}, "method": {"name": "the non-adiabatic theory of Allen, Heine and Cardona, with r²SCAN's electrons and harmonic phonons from displaced atoms in a supercell", "program": "dft"}, "notes": ["The remaining notes are on the crystal's structure and ground state.", "With spin–orbit coupling a gap in r²SCAN+rVV10 is usually too narrow, so it needn't be nearer the real one than the gap without."], "caution": "The crystal's structure or ground state is in some doubt; see the notes after the results.", "structure": {"origin_choice": 2, "cell": {"a": 8.255, "b": 11.661, "c": 24.681}, "sites": [["Sc", "16g", 0.125, 0.125, 0.0428], ["Sc", "16g", 0.125, 0.125, 0.3746], ["Te", "16e", 0.378, 0.125, 0.125], ["Te", "32h", 0.1247, 0.3749, 0.5419]], "relaxed_in": "r²SCAN+rVV10", "starting_structure": "a measured one from the Crystallography Open Database"}, "ground_state": {"method": "r²SCAN+rVV10", "program": "dft", "energy_above_hull_meV_per_atom": 0, "magnetic_order": "none"}, "notes_on_the_results": {"notes": ["The long polar waves need the crystal's Born charges, which couldn't be had. In r²SCAN the least direct gap is under our limit of 0.3 eV, below which the response to a field may not be converged.", "The remaining notes are on the crystal's structure and ground state.", "In r²SCAN+rVV10, a gap as narrow as this crystal's is often half the real one, or less."]}, "run_times": {"this_calculation": ["r²SCAN single point (20 atoms, 96 k-points): 15 s on 16 vCPUs (AMD EPYC).", "r²SCAN DFPT permittivity and Born charges with their ground state (20 atoms, 96 k-points, further k-points of its own for the field's response): 5.2 min on 16 vCPUs (AMD EPYC).", "The learned potential PET-OMAD, relaxation, and quasi-harmonic phonons in supercells (20-atom unit cell): 5.0 min on 4 vCPUs (AMD EPYC).", "r²SCAN+rVV10 single point, 7 runs (20 atoms, 96 k-points): 15 to 20 s each on 16 vCPUs (AMD EPYC), summing to 2.0 min.", "r²SCAN+rVV10 single point with band energies, 7 runs (20 atoms, 48 k-points, bands at 63 k-points): 21 to 30 s each on 16 vCPUs (AMD EPYC), summing to 3.0 min.", "The learned potential PET-MAD, relaxation, and quasi-harmonic phonons in supercells (20-atom unit cell): 4.4 min on 4 vCPUs (AMD EPYC).", "Together these used 3.4 vCPU-hours."]}}